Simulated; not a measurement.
{"step": "CH3NH2* → CH2NH2* + H*", "face": "hexagonal MoSi₂(10-11)", "about": "Part of a network of reactions for the thermal atomic layer deposition of MoSi2 on itself. The slab was cut from the crystal at rev-vdW-DF2's lattice (a = 4.612, c = 6.600 Å), and is 6.8 Å thick, with its lowest 45% of atoms held and Si outermost. In rev-vdW-DF2 it had the lowest surface energy, by only 0.7%, of 24 endings of 6 low-index faces that aren't polar, each in its smallest cell, at chemical potentials midway between those of the film's equilibria with its two neighbouring solids. In rev-vdW-DF2's tests of this slab with Cl, CO and an adatom, a finer k-mesh than the energies' moved an energy of adsorption by up to 0.02 eV (1.5%), a wider cell (where the site was the same) by 0.02 eV (1.3%), and more held layers by 0.03 eV (2.0%), where the percentages are of those energies' mean size. The solid MoSi2 of a cycle's reactions is the usual form, against which this one's static energy is +0.028 eV an atom in rev-vdW-DF2. The film is taken to be this form of the crystal, though it may grow in another, or be amorphous.", "method": "Plane-wave PAW DFT in our DFT code. rev-vdW-DF2 made the structures and vibrations, from starts that learned potentials proposed, and r²SCAN+rVV10, optB88-vdW and RPBE are single points on those structures. optB88-vdW is close kin to rev-vdW-DF2, so their agreement shows little, and RPBE has no dispersion, so it binds large fragments too weakly. A star marks what is adsorbed. Each fragment is alone in its cell on a clean face, where a film that grows is crowded and rough. Energies are electronic, with no zero-point energy unless they say so. The slab is Mo18Si42, with its lowest 27 atoms held, in a cell of 1.07 nm² by 25 Å, with a dipole correction. Its k-mesh is 2×2 shifted for structures and 3×3 for energies, which are extrapolated from a Gaussian smearing of 0.2 eV. Each energy had a search for lower electronic states. rev-vdW-DF2's also tested for a magnet, and the other methods have spin only where it found one. Wavenumbers are with the slab held still, so by the reduced mass the stretch of a bond to one of its atoms is too low, by up to about half where that atom is much the lighter. Reactants and products are each at their lowest found, and apart, from runs that aren't among those timed here. Free molecules and solids were relaxed in rev-vdW-DF2 too, in cells and meshes of their own, and each method has one cutoff for them and the slab. Atoms count as bonded within 1.22 times the sum of their covalent radii plus 0.1 Å, and hollows of different stacking aren't told apart.", "search": "The learned potential PET-MAD began 18 scans and 40 guesses with the bonds half made, and refined the lowest, which it also tried at 24 other places. Another learned potential climbed from 32 copies of the lowest tops. DFT tried 2 of the lowest paths, and a lower one may exist. Moves between sites and conformers are taken to be faster than the step. One calculator jumped between all these structures, which is the likely cause of any warning on its trajectory's energy.", "known_errors": ["Against 15 barriers of small molecules on Ru, Rh, Ir and NiAl, derived from measurements (three are those of functionals that match molecular beams, one of them RPBE), the mean absolute error was 0.41 eV (46% of the mean size) in rev-vdW-DF2, 0.50 (55%) in r²SCAN+rVV10, 0.35 (39%) in optB88-vdW and 0.16 (18%) in RPBE. On average rev-vdW-DF2 put the 7 from the gas 0.56 eV (77%) too low, the 5 splittings on the surface 0.29 eV (31%) too low and the 3 recombinations 0.28 eV (22%) too high. In rev-vdW-DF2, 29 differences between them of over 0.2 eV (0.87 on average) were 58% off, and 86% had the right sign. So rev-vdW-DF2 missed our pass mark (0.2 eV and 25%, with differences under 50% off and 85% right in sign). RPBE met it. Trends between faces are barely tested. No measured case had a halogen, a precursor or a large ligand, or was on Mo or a silicide.", "A random 162 steps were searched again on PET-MAD alone, about three times as hard and from another seed. In rev-vdW-DF2 its top was over 0.1 eV lower (about 14% of a typical barrier) in 24, and that much higher in 11. Only 10 of the lower ones were converged saddles that lead to the products, and those were at most 0.5 eV lower.", "As a test of the program alone, VASP made r²SCAN+rVV10 single points on the same structures for 1099 steps of smaller fragments without spin. Its barriers differed from our DFT code's by a mean 0.004 eV (0.6% of their mean size), and by at most 0.03."], "outcome": "The top is a saddle that was converged on DFT's forces, with a negative curvature along its mode. DFT relaxations from its two sides gave the structures before and after it. Those could stop at 0.05 eV/Å, so either may be a shelf and no true minimum.", "top_above_the_reactants_eV": {"rev-vdW-DF2": 1.49, "r²SCAN+rVV10": 1.53, "optB88-vdW": 1.58, "RPBE": 1.69, "range": "0.20 eV, 13% of their mean size (0.09 eV without RPBE)"}, "top_above_the_free_molecule_eV": {"rev-vdW-DF2": 0.2, "r²SCAN+rVV10": 0.09, "optB88-vdW": 0.31, "RPBE": 1.05, "range": "0.96 eV, 233% of their mean size (0.22 eV without RPBE)", "signs": "agree"}, "reaction_energy_eV": {"rev-vdW-DF2": 0.07, "r²SCAN+rVV10": -0.06, "optB88-vdW": 0.06, "RPBE": 0.3, "range": "0.36 eV, 294% of their mean size (0.13 eV without RPBE)", "signs": "differ"}, "rates": {"about": "By transition-state theory, at kT/h over the highest in free energy of the top and the two sides, with no tunnelling, diffusion or count of equivalent paths. Where two fragments meet, a constant is per site, and is to be multiplied by both coverages. The adsorbate's atoms vibrate harmonically on a rigid slab, with imaginary modes and those under 50 cm⁻¹ raised to that, which understates the entropy of what is loosely bound.", "°C": [200, 300, 400], "forward": {"rev-vdW-DF2_zero_point_change_to_the_top_eV": -0.17, "rev-vdW-DF2_prefactor_over_the_top_at_300_°C_per_s": "1.0e+12", "log10_rate_constant_per_s": {"rev-vdW-DF2": [-2.1, 0.4, 2.1], "r²SCAN+rVV10": [-2.5, 0.0, 1.9], "optB88-vdW": [-3.1, -0.4, 1.5], "RPBE": [-4.2, -1.4, 0.7], "range": [2.1, 1.8, 1.4], "range_without_RPBE": [1.0, 0.8, 0.6]}}, "backward": {"rev-vdW-DF2_zero_point_change_to_the_top_eV": -0.05, "rev-vdW-DF2_prefactor_over_the_top_at_300_°C_per_s": "9.9e+12", "log10_rate_constant_per_s": {"rev-vdW-DF2": [-1.7, 0.9, 2.8], "r²SCAN+rVV10": [-3.5, -0.5, 1.5], "optB88-vdW": [-2.7, 0.1, 2.0], "RPBE": [-1.4, 1.2, 3.0], "range": [2.1, 1.7, 1.5], "range_without_RPBE": [1.8, 1.4, 1.3]}}, "from_the_gas": {"about": "Of an ideal gas that is trapped at every collision, and then either leaves or takes this step, on 15 sites a nm².", "collisions_per_site_and_s_at_10_Pa": [14000.0, 13000.0, 12000.0], "log10_chance_per_collision": {"rev-vdW-DF2": [-6.4, -6.1, -5.9], "r²SCAN+rVV10": [-5.2, -5.1, -5.0], "optB88-vdW": [-7.6, -7.1, -6.7], "RPBE": [-15.5, -13.6, -12.2], "range": [10.3, 8.5, 7.2], "range_without_RPBE": [2.4, 2.0, 1.7]}}}, "in_rev-vdW-DF2": {"apart": {"CH3NH2*": "N to 1 Si", "CH2NH2*": "C to 1 Si; N to 1 Mo", "H*": "H to 1 Mo and 1 Si"}, "along_the_path": {"before": {"eV_against_the_top_on_the_structures_mesh": -1.48, "parting_C1–H3_Å": 1.1, "bonded": "N to 1 Si"}, "top": {"eV_against_the_top_on_the_structures_mesh": 0.0, "parting_C1–H3_Å": 1.43, "bonded": "C to 1 Mo; H to 1 Mo; N to 1 Si"}, "after": {"eV_against_the_top_on_the_structures_mesh": -0.46, "parting_C1–H3_Å": 2.1, "bonded": "C to 1 Mo; H to 1 Mo and 1 Si; N to 1 Si"}}, "at_the_top": {"bonds_to_the_slab_Å": {"C1–Mo(s)": [2.58], "H3–Mo(s)": [1.86], "N5–Si(s)": [1.94]}, "own_bonds_Å": {"C1–H2": 1.1, "C1–H4": 1.1, "C1–N5": 1.51, "N5–H6": 1.03, "N5–H7": 1.04}, "bader_charge_e": -0.38, "bader_charges_e": {"C1": 0.08, "H2": 0.04, "H3": -0.11, "H4": 0.04, "N5": -1.21, "H6": 0.38, "H7": 0.39}, "work_function_eV": {"clean": 5.07, "with_it": 4.15}, "d_band_centre_of_the_bonded_atoms_when_clean_eV": -0.1, "largest_move_of_a_slab_atom_Å": 0.27, "wavenumbers_cm-1": "955i 150 203 242 358 435 508 706 823 901 1088 1093 1187 1294 1403 1503 1648 2950 3028 3168 3292", "structure_Å": "C1 0.00 0.00 1.32; H2 -0.11 -1.05 1.64; H3 -1.14 -0.24 0.48; H4 -0.45 0.68 2.05; N5 1.48 0.25 1.22; H6 2.03 -0.27 1.92; H7 1.67 1.27 1.33; Mo(s) -0.65 0.57 -1.12; Si(s) 1.87 -0.17 -0.63"}}, "notes": ["No barrier was sought between the gas and its adsorbed state."], "doubts": ["Some of these results are doubtful; see the notes after them."], "notes_on_the_results": {"doubts": ["CH2NH2* moves an atom of the slab by 0.87 Å, so it doesn't simply lie on the face as that was cut."]}, "run_times": ["a search for a fragment's poses with the learned potential PET-MAD (67 atoms): 195 s on 16 vCPUs (AMD EPYC).", "a search for a step's saddles with the learned potential PET-MAD (67 atoms): 950 s on 16 vCPUs (AMD EPYC).", "rev-vdW-DF2 search for a saddle and its ends in our DFT code, with the learned potential PET-MAD choosing the steps (67 atoms): 315 s on 16 vCPUs (AMD EPYC).", "rev-vdW-DF2 relaxation of a slab in our DFT code (60 atoms): 35 s on 16 vCPUs (Intel Xeon).", "rev-vdW-DF2 single point on a slab in our DFT code, with a search for lower electronic states, 3 runs (60 to 67 atoms): 21 to 185 s each on 16 vCPUs (AMD EPYC, Intel Xeon).", "r²SCAN+rVV10 single point on a slab in our DFT code, with a search for lower electronic states, 2 runs (60 to 67 atoms): 80 to 94 s each on 16 vCPUs (AMD EPYC, Intel Xeon).", "optB88-vdW single point on a slab in our DFT code, with a search for lower electronic states, 2 runs (60 to 67 atoms): 25 to 38 s each on 16 vCPUs (AMD EPYC, Intel Xeon).", "RPBE single point on a slab in our DFT code, with a search for lower electronic states, 2 runs (60 to 67 atoms): 28 to 33 s each on 16 vCPUs (AMD EPYC, Intel Xeon).", "searches for saddles and their ends with a learned potential, and not DFT (67 atoms): 26 s on one shared H100.", "rev-vdW-DF2 force constants of an adsorbate by finite differences in our DFT code, 2 runs (67 atoms): 428 to 470 s each on 16 vCPUs (Intel Xeon)."]}